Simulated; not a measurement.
{"series": "Capture at the (-2/-3) level of C_As in zinc-blende GaAs, alone and with a neighbouring defect", "what_changes": "the neighbour", "about": "These values are gathered from the members' own records, and the series may have further members that aren't given here. A pair of members is compared in the methods that have both. The methods disagree on it if two put it in opposite orders, each by more than any stated margin, and it's otherwise too close to tell if one is within that margin. Signs are counted likewise. A percentage is null where the mean size is within the margin. Agreement between methods doesn't show that they're right.", "quantities": [{"quantity": "the level above the valence band, in eV", "methods_and_checks": ["DFT, in supercells of 120 to 224 sites, with the screened hybrid HSE06, r²SCAN with 1/ε∞ of exact exchange (DD-r²SCAN), the middle-range hybrid HISS and plain r²SCAN. Each has its own band edges and its own curves, along the line between the two charges' minima. A small v is a vacancy. HSE06's levels passed their lab check, missing 55 measured ones, mostly in Si, Ge and GaN, by 0.13 eV on average (10% of the gap), while HISS's and r²SCAN's failed it. HSE06's differences within a host missed by 0.14 eV, nearly their own mean size, its only three in oxides were about 0.4 eV too shallow, and no gate oxide or silicon nitride was checked."], "members": [{"member": "C_As–v_Ga", "note": "Its own record has further notes.", "HSE06": 0.67, "DD-r²SCAN": 0.69, "HISS": 0.88, "r²SCAN": 0.52}, {"member": "C_As–Cu_Ga", "note": "Its own record has further notes.", "HSE06": 0.83, "DD-r²SCAN": 0.88, "HISS": 0.93, "r²SCAN": 0.71}, {"member": "C_As–Ga_As", "note": "Its own record has further notes.", "HSE06": 1.11, "HISS": 1.27, "r²SCAN": 0.9}]}, {"quantity": "the mean of the two charges' relaxation energies, in eV", "methods_and_checks": ["DFT, in supercells of 120 to 224 sites, with the screened hybrid HSE06, r²SCAN with 1/ε∞ of exact exchange (DD-r²SCAN), the middle-range hybrid HISS and plain r²SCAN. Each has its own band edges and its own curves, along the line between the two charges' minima. A small v is a vacancy. These missed their lab check: 20 in HSE06, mostly in GaN, were too large by 0.17 eV on average (53% of their mean), as an offset and not a factor, though changes within a host were good to 28%."], "members": [{"member": "C_As–v_Ga", "note": "Its own record has further notes."}, {"member": "C_As–Cu_Ga", "note": "Its own record has further notes."}, {"member": "C_As–Ga_As", "note": "Its own record has further notes."}]}, {"quantity": "the classical barrier to capturing an electron, in eV, where the level is in the gap and the curves give one under 2.5", "methods_and_checks": ["DFT, in supercells of 120 to 224 sites, with the screened hybrid HSE06, r²SCAN with 1/ε∞ of exact exchange (DD-r²SCAN), the middle-range hybrid HISS and plain r²SCAN. Each has its own band edges and its own curves, along the line between the two charges' minima. A small v is a vacancy. These missed their lab check: half of 16 in HSE06 were 0.12 to 2.3 eV where the measured activation energy is under 0.09, so a high one doesn't show that the real capture is slow."], "members": [{"member": "C_As–v_Ga", "note": "Its own record has further notes."}, {"member": "C_As–Cu_Ga", "note": "Its own record has further notes.", "r²SCAN": 0.06}, {"member": "C_As–Ga_As", "note": "Its own record has further notes.", "HSE06": 0.0, "DD-r²SCAN": 0.0, "HISS": 0.02, "r²SCAN": 0.02}]}, {"quantity": "the classical barrier to capturing a hole, in eV, where the level is in the gap and the curves give one under 2.5", "methods_and_checks": ["DFT, in supercells of 120 to 224 sites, with the screened hybrid HSE06, r²SCAN with 1/ε∞ of exact exchange (DD-r²SCAN), the middle-range hybrid HISS and plain r²SCAN. Each has its own band edges and its own curves, along the line between the two charges' minima. A small v is a vacancy. These missed their lab check: half of 16 in HSE06 were 0.12 to 2.3 eV where the measured activation energy is under 0.09, so a high one doesn't show that the real capture is slow."], "members": [{"member": "C_As–v_Ga", "note": "Its own record has further notes. HSE06's is 0.6 to 1.0, by where the extension begins. r²SCAN's rests on an extended curve."}, {"member": "C_As–Cu_Ga", "note": "Its own record has further notes. HSE06's is 1.1 to 1.8, by where the extension begins. DD-r²SCAN's and r²SCAN's rest on an extended curve."}, {"member": "C_As–Ga_As", "note": "Its own record has further notes. HSE06's, DD-r²SCAN's, HISS's and r²SCAN's rest on an extended curve."}]}]}